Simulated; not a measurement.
{"formula": "C12H10CuIN4", "space_group": "P-1", "property": "Bader charges", "method": {"name": "r²SCAN+rVV10, with Bader's analysis of the density", "program": "our DFT code", "known_error": "In our tests on over 100 crystals, our DFT code's and VASP's mean charges of an element differed by 0.01 e in the median, and by about 0.3 e at most, in perchlorates, where our DFT code's match a calculation with all the electrons."}, "notes": ["Sites are numbered by element in the order of the structure's list, and are given only where an element's atoms differ by 0.05 e or more.", "A Bader charge is not an oxidation state: in a salt it's usually smaller, and in an alloy it also counts how the atoms share the space.", "Our own script averages the atoms' charges, and gives any maximum of the density on a bond between two like atoms of a non-metal or metalloid to those atoms.", "The values leave out spin–orbit coupling.", "The remaining notes are on the crystal's structure and ground state.", "r²SCAN binds monovalent Cu in halides too weakly against divalent Cu and the metal, by 0.3 to 0.5 eV for each Cu atom in our tests against measurement. So it makes the real CuCl, CuBr and CuI unstable, and halides with less Cu too stable.", "r²SCAN+rVV10 puts Cu's and Ag's filled d levels too high, so such a compound's gap is typically 0.6 to 1.1 eV too narrow, and can close."], "values": {"mean_charges_e": {"Cu": 0.59, "C": 0.36, "N": -1.34, "H": 0.11, "I": -0.66}, "charges_of_unlike_sites_e": {"C1": 0.44, "C2": 0.44, "C3": 0.33, "C4": 0.33, "C5": 1.05, "C6": 1.05, "C7": 0.0, "C8": 0.35, "C9": -0.01, "C10": 0.35, "C11": 0.0, "C12": 0.01, "N1": -1.31, "N2": -1.3, "N3": -1.38, "N4": -1.37, "H1": 0.1, "H2": 0.1, "H3": 0.14, "H4": 0.13, "H5": 0.08, "H6": 0.15, "H7": 0.14, "H8": 0.07, "H9": 0.08, "H10": 0.09}, "mean_basin_volumes_Å3": {"Cu": 16.9, "C": 10.1, "N": 12.1, "H": 6.1, "I": 54.5}}, "structure": {"cell": {"a": 7.8, "b": 9.56, "c": 9.961, "alpha": 105.58, "beta": 104.29, "gamma": 110.02}, "sites": [["Cu", "2i", 0.0863, 0.1601, 0.1528], ["C", "2i", 0.0835, 0.3485, 0.9608], ["C", "2i", 0.1437, 0.0369, 0.396], ["C", "2i", 0.1743, 0.3933, 0.8684], ["C", "2i", 0.2125, 0.9332, 0.4317], ["C", "2i", 0.2777, 0.973, 0.238], ["C", "2i", 0.2872, 0.2421, 0.9599], ["C", "2i", 0.3216, 0.6596, 0.3724], ["C", "2i", 0.3738, 0.7776, 0.3138], ["C", "2i", 0.4008, 0.5492, 0.3537], ["C", "2i", 0.4272, 0.3307, 0.7846], ["C", "2i", 0.4724, 0.447, 0.7232], ["C", "2i", 0.5007, 0.2164, 0.7643], ["N", "2i", 0.1547, 0.2542, 0.0168], ["N", "2i", 0.1836, 0.0598, 0.2743], ["N", "2i", 0.2987, 0.8937, 0.331], ["N", "2i", 0.304, 0.3244, 0.8681], ["H", "2i", 0.0297, 0.6257, 0.01], ["H", "2i", 0.0716, 0.0991, 0.4494], ["H", "2i", 0.1586, 0.4663, 0.8047], ["H", "2i", 0.2147, 0.8891, 0.5209], ["H", "2i", 0.2204, 0.6521, 0.4306], ["H", "2i", 0.3232, 0.959, 0.1433], ["H", "2i", 0.3747, 0.1794, 0.9847], ["H", "2i", 0.3581, 0.455, 0.3965], ["H", "2i", 0.4157, 0.5366, 0.7387], ["H", "2i", 0.453, 0.1187, 0.802], ["I", "2i", 0.206, 0.7897, 0.7903]], "relaxed_in": "r²SCAN+rVV10", "starting_structure": "a measured one from the Crystallography Open Database"}, "ground_state": {"method": "r²SCAN+rVV10", "program": "our DFT code", "energy_above_hull_meV_per_atom": 216, "magnetic_order": "none"}, "notes_on_the_results": {"notes": ["The basins leave out 3% of the cell, where the density is under 0.001 electrons per bohr³.", "The remaining notes are on the crystal's structure and ground state.", "Its volume ends 6% smaller than in the measured structure from which it began. The calculation leaves out thermal and zero-point expansion."]}, "run_times": {"this_property": ["Our DFT code, r²SCAN+rVV10 single point with Bader charges (56 atoms, 80 k-points): 36 s on 16 vCPUs (AMD EPYC)."]}}